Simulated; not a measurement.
{"step": "Ni(cyclo[C(CHCH3)CHCHCHCH])(EtCp)* → Ni(EtCp)* + cyclo[C(CHCH3)CHCHCHCH]*", "abbreviations": {"EtCp": "ethylcyclopentadienyl, C7H9"}, "face": "Ni₂Al₃(10-11)", "about": "Part of a network of reactions for the thermal atomic layer deposition of Ni2Al3 on itself. The slab was cut from the crystal at rev-vdW-DF2's lattice (a = 4.023, c = 4.895 Å), and is 8.5 Å thick, with its lowest 56% of atoms held and Al outermost. In rev-vdW-DF2 it had the lowest surface energy of 27 endings of 9 low-index faces that aren't polar, each in its smallest cell, at chemical potentials midway between those of the film's equilibria with its two neighbouring solids. In rev-vdW-DF2's tests of this slab with Cl, CO and an adatom, a finer k-mesh than the energies' moved an energy of adsorption by up to 0.01 eV (0.9%), a wider cell (where the site was the same) by 0.01 eV (0.9%), and more held layers by 0.04 eV (2.9%), where the percentages are of those energies' mean size.", "method": "Plane-wave PAW DFT in our DFT code. rev-vdW-DF2 made the structures and vibrations, from starts that learned potentials proposed, and r²SCAN+rVV10, optB88-vdW and RPBE are single points on those structures. optB88-vdW is close kin to rev-vdW-DF2, so their agreement shows little, and RPBE has no dispersion, so it binds large fragments too weakly. A star marks what is adsorbed. Each fragment is alone in its cell on a clean face, where a film that grows is crowded and rough. Energies are electronic, with no zero-point energy unless they say so. The slab is Al96Ni48, with its lowest 80 atoms held, in a cell of 1.93 nm² by 27.5 Å, with a dipole correction. Its k-mesh is 2×2 shifted for structures and 3×3 for energies, which are extrapolated from a Gaussian smearing of 0.2 eV. Each energy had a search for lower electronic states. rev-vdW-DF2's also tested for a magnet, and the other methods have spin only where it found one. Wavenumbers are with the slab held still, so by the reduced mass the stretch of a bond to one of its atoms is too low, by up to about half where that atom is much the lighter. Reactants and products are each at their lowest found, and apart, from runs that aren't among those timed here. Atoms count as bonded within 1.22 times the sum of their covalent radii plus 0.1 Å, and hollows of different stacking aren't told apart.", "search": "The learned potential PET-MAD began 32 scans, and refined the lowest, which it also tried at 24 other places. Another learned potential climbed from 32 copies of the lowest tops. A second search began from a low pose of Ni(cyclo[C(CHCH3)CHCHCHCH])(EtCp)* that DFT had relaxed. DFT tried 5 of the lowest paths, and a lower one may exist. Moves between sites and conformers are taken to be faster than the step. One calculator jumped between all these structures, which is the likely cause of any warning on its trajectory's energy.", "known_errors": ["Against 15 barriers of small molecules on Ru, Rh, Ir and NiAl, derived from measurements (three are those of functionals that match molecular beams, one of them RPBE), the mean absolute error was 0.41 eV (46% of the mean size) in rev-vdW-DF2, 0.50 (55%) in r²SCAN+rVV10, 0.35 (39%) in optB88-vdW and 0.16 (18%) in RPBE. On average rev-vdW-DF2 put the 7 from the gas 0.56 eV (77%) too low, the 5 splittings on the surface 0.29 eV (31%) too low and the 3 recombinations 0.28 eV (22%) too high. In rev-vdW-DF2, 29 differences between them of over 0.2 eV (0.87 on average) were 58% off, and 86% had the right sign. So rev-vdW-DF2 missed our pass mark (0.2 eV and 25%, with differences under 50% off and 85% right in sign). RPBE met it. Trends between faces are barely tested. No measured case had a halogen, a precursor or a large ligand, or was on Mo or a silicide.", "In all 26 whole reactions that were checked against tabulated enthalpies (of metal halides, carbonyls and RuO₄), all four methods put the way from the gaseous precursor to the film too far uphill, by a mean 1.6 to 1.9 eV a molecule (47% to 57% of the mean size). Their spread doesn't show this error, and how it's shared among the steps is unknown.", "A random 162 steps were searched again on PET-MAD alone, about three times as hard and from another seed. In rev-vdW-DF2 its top was over 0.1 eV lower (about 14% of a typical barrier) in 24, and that much higher in 11. Only 10 of the lower ones were converged saddles that lead to the products, and those were at most 0.5 eV lower.", "As a test of the program alone, VASP made r²SCAN+rVV10 single points on the same structures for 1099 steps of smaller fragments without spin. Its barriers differed from our DFT code's by a mean 0.004 eV (0.6% of their mean size), and by at most 0.03."], "outcome": "The top is a saddle that was converged on DFT's forces, with a negative curvature along its mode. DFT relaxations from its two sides gave the structures before and after it. Those could stop at 0.05 eV/Å, so either may be a shelf and no true minimum.", "top_above_the_reactants_eV": {"rev-vdW-DF2": 0.31, "r²SCAN+rVV10": 0.35, "optB88-vdW": 0.32, "RPBE": 0.34, "range": "0.04 eV, 12% of their mean size (0.04 eV without RPBE)"}, "reaction_energy_eV": {"rev-vdW-DF2": -0.95, "r²SCAN+rVV10": -1.16, "optB88-vdW": -0.86, "RPBE": -1.16, "range": "0.30 eV, 29% of their mean size (0.30 eV without RPBE)", "signs": "agree"}, "rates": {"about": "By transition-state theory, at kT/h over the highest in free energy of the top and the two sides, with no tunnelling, diffusion or count of equivalent paths. Where two fragments meet, a constant is per site, and is to be multiplied by both coverages. The adsorbate's atoms vibrate harmonically on a rigid slab, with imaginary modes and those under 50 cm⁻¹ raised to that, which understates the entropy of what is loosely bound.", "°C": [200, 300, 400], "forward": {"rev-vdW-DF2_zero_point_change_to_the_top_eV": -0.02, "rev-vdW-DF2_prefactor_over_the_top_at_300_°C_per_s": "4.6e+12", "log10_rate_constant_per_s": {"rev-vdW-DF2": [9.6, 10.1, 10.5], "r²SCAN+rVV10": [9.2, 9.8, 10.3], "optB88-vdW": [9.4, 10.0, 10.4], "RPBE": [9.2, 9.8, 10.3], "range": [0.4, 0.3, 0.2], "range_without_RPBE": [0.4, 0.3, 0.2]}}, "backward": {"rev-vdW-DF2_zero_point_change_to_the_top_eV": -0.09, "rev-vdW-DF2_prefactor_over_the_top_at_300_°C_per_s": "6.0e+12", "log10_rate_constant_per_s": {"rev-vdW-DF2": [0.2, 2.5, 4.0], "r²SCAN+rVV10": [-2.3, 0.4, 2.3], "optB88-vdW": [1.1, 3.2, 4.6], "RPBE": [-2.3, 0.4, 2.3], "range": [3.4, 2.8, 2.3], "range_without_RPBE": [3.4, 2.8, 2.3]}}}, "in_rev-vdW-DF2": {"apart": {"Ni(cyclo[C(CHCH3)CHCHCHCH])(EtCp)*": "Ni to 4 Al; C to 1 Al (×4)", "Ni(EtCp)*": "Ni to 4 Al", "cyclo[C(CHCH3)CHCHCHCH]*": "C to 1 Al (×5)"}, "along_the_path": {"before": {"eV_against_the_top_on_the_structures_mesh": -0.31, "parting_Ni1–C25_Å": 2.13, "bonded": "Ni to 4 Al; C to 1 Al (×4)"}, "top": {"eV_against_the_top_on_the_structures_mesh": 0.0, "parting_Ni1–C25_Å": 2.4, "bonded": "Ni to 4 Al; C to 1 Al (×5)"}, "after": {"eV_against_the_top_on_the_structures_mesh": -0.21, "parting_Ni1–C25_Å": 3.27, "bonded": "Ni to 4 Al; C to 1 Al (×5)"}}, "at_the_top": {"bonds_to_the_slab_Å": {"Ni1–Al(s)": [2.35, 2.35, 2.37, 2.43], "C14–Al(s)": [2.54], "C16–Al(s)": [2.27], "C22–Al(s)": [2.09], "C25–Al(s)": [2.38], "C29–Al(s)": [2.42]}, "own_bonds_Å": {"C2–C6": 1.53, "C6–C9": 1.5, "C9–C10": 1.39, "Ni1–C12": 2.21, "C10–C12": 1.43, "C12–C14": 1.42, "C9–C16": 1.45, "C14–C16": 1.45, "C18–C22": 1.53, "C22–C24": 1.47, "C24–C25": 1.46, "C25–C27": 1.44, "C27–C29": 1.4, "C24–C31": 1.41, "C29–C31": 1.45}, "bader_charge_e": -3.7, "bader_charges_e": {"Ni1": -1.52, "C2": 0.03, "C6": 0.05, "C9": -0.05, "C10": -0.06, "C12": -0.15, "C14": -0.22, "C16": -0.41, "C18": 0.01, "C22": -0.51, "C24": -0.06, "C25": -0.35, "C27": -0.07, "C29": -0.28, "C31": -0.18}, "work_function_eV": {"clean": 3.88, "with_it": 3.66}, "largest_move_of_a_slab_atom_Å": 0.39, "wavenumbers_cm-1": "81i 45 54 62 76 90 97 117 125 152 157 172 189 192 193 212 217 221 233 239 258 337 408 410 456 561 565 587 620 626 643 676 694 700 732 743 761 763 794 809 833 848 886 889 897 957 970 977 980 1010 1012 1032 1033 1039 1049 1052 1066 1178 1179 1184 1193 1239 1272 1294 1304 1315 1343 1351 1357 1360 1366 1388 1402 1427 1435 1440 1443 1444 1468 2791 2856 2884 2911 2926 2929 2942 2958 2968 2993 3011 3052 3089 3090 3101 3109 3120", "structure_Å": "Ni1 0.00 0.00 1.43; C2 -6.00 -1.20 3.84; H3 -6.51 -0.42 3.25; H4 -6.73 -2.00 4.04; H5 -5.71 -0.75 4.80; C6 -4.79 -1.75 3.09; H7 -5.16 -2.18 2.13; H8 -4.35 -2.60 3.64; C9 -3.72 -0.73 2.84; C10 -2.35 -0.89 3.09; H11 -1.88 -1.81 3.44; C12 -1.68 0.34 2.83; H13 -0.70 0.65 3.24; C14 -2.65 1.29 2.41; H15 -2.51 2.37 2.39; C16 -3.94 0.62 2.37; H17 -4.86 1.17 2.58; C18 0.90 -3.75 2.96; H19 0.92 -3.54 4.05; H20 0.60 -4.80 2.83; H21 0.11 -3.12 2.52; C22 2.26 -3.48 2.31; H23 3.01 -4.18 2.70; C24 2.77 -2.10 2.46; C25 1.98 -0.87 2.48; H26 0.98 -0.86 2.96; C27 2.90 0.23 2.62; H28 2.63 1.28 2.76; C29 4.21 -0.27 2.55; H30 5.11 0.30 2.75; C31 4.12 -1.71 2.48; H32 4.96 -2.40 2.57; Al(s) -0.99 -1.53 -0.07; Al(s) 1.07 1.61 -0.04; Al(s) -1.59 1.12 0.11; Al(s) 1.66 -1.00 0.12; Al(s) -4.47 0.60 0.16; Al(s) 2.29 -3.86 0.26; Al(s) 4.58 -0.62 0.18"}}, "notes": ["Whatever has over nine atoms other than H is in a wider cell than the rest. Each energy is taken against its own cell's clean slab."], "run_times": ["a search for a fragment's poses with the learned potential PET-MAD (176 atoms): 2,436 s on 16 vCPUs (Intel Xeon).", "a search for a step's saddles with the learned potential PET-MAD, 2 runs (176 atoms): 2,422 to 4,134 s each on 16 vCPUs (AMD EPYC, Intel Xeon).", "rev-vdW-DF2 search for a saddle and its ends in our DFT code, with the learned potential PET-MAD choosing the steps, 3 runs (176 atoms): 1,280 to 11,426 s each on 16 vCPUs (Intel Xeon).", "rev-vdW-DF2 relaxation of a slab in our DFT code (144 atoms): 128 s on 16 vCPUs (Intel Xeon).", "rev-vdW-DF2 single point on a slab in our DFT code, with a search for lower electronic states, 2 runs (144 atoms): 99 to 707 s each on 16 vCPUs (AMD EPYC, Intel Xeon).", "r²SCAN+rVV10 single point on a slab in our DFT code, with a search for lower electronic states, 2 runs (144 to 176 atoms): 380 to 713 s each on 16 vCPUs (Intel Xeon).", "optB88-vdW single point on a slab in our DFT code, with a search for lower electronic states, 2 runs (144 to 176 atoms): 102 to 161 s each on 16 vCPUs (AMD EPYC, Intel Xeon).", "RPBE single point on a slab in our DFT code, with a search for lower electronic states, 2 runs (144 to 176 atoms): 76 to 94 s each on 16 vCPUs (AMD EPYC, Intel Xeon).", "searches for saddles and their ends with a learned potential, and not DFT (176 atoms): 26 s on one shared H100.", "a run of our DFT code that needed more memory (176 atoms): 617 s on 16 vCPUs (Intel Xeon).", "rev-vdW-DF2 single point on a slab in our DFT code, with a search for lower electronic states (176 atoms): 251 s on 32 vCPUs (AMD EPYC).", "rev-vdW-DF2 force constants of an adsorbate by finite differences in our DFT code, 6 runs (176 atoms): 1,071 to 2,441 s each on 16 vCPUs (AMD EPYC, Intel Xeon)."]}